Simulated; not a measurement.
{"formula": "TiNi6Ge", "space_group": "P4/mmm", "property": "electric field gradients and quadrupole couplings", "method": {"name": "r²SCAN", "program": "our DFT code", "known_error": "In our tests on 74 crystals, 83 quadrupole couplings of various elements lay typically 10% from the measured ones, and within 25% four times in five, though small ones can be far off."}, "notes": ["The gradients are for atoms at rest. Vzz is the tensor's principal value of largest size. A coupling is the size of eQVzz/h, for the isotope's tabulated quadrupole moment Q (Stone, IAEA, INDC(NDS)-0833, 2021). A site's number counts its element's sites in the structure's order."], "caution": "Some of these results are doubtful; see the notes after them.", "values": {"sites": {"Ti": {"Vzz_1e21_V_per_m2": -1.77, "asymmetry": 0.0, "Vzz_axis": "along c", "isotope": "49Ti", "quadrupole_coupling_size_MHz": 10.6, "highest_NQR_line_MHz": 2.27}, "Ni1": {"Vzz_1e21_V_per_m2": -5.09, "asymmetry": 0.18, "isotope": "61Ni", "quadrupole_coupling_size_MHz": 19.9, "highest_NQR_line_MHz": 10.0}, "Ni2": {"Vzz_1e21_V_per_m2": -4.49, "asymmetry": 0.16, "isotope": "61Ni", "quadrupole_coupling_size_MHz": 17.6, "highest_NQR_line_MHz": 8.83}, "Ge": {"Vzz_1e21_V_per_m2": -1.44, "asymmetry": 0.0, "isotope": "73Ge", "quadrupole_coupling_size_MHz": 6.82, "highest_NQR_line_MHz": 1.14}}}, "structure": {"cell": {"a": 5.02, "c": 3.555}, "sites": [["Ti", "1a", 0, 0, 0], ["Ni", "2f", 0, 0.5, 0], ["Ni", "4k", 0.2501, 0.2501, 0.5], ["Ge", "1c", 0.5, 0.5, 0]], "relaxed_in": "r²SCAN", "starting_structure": "a calculated one from the Alexandria database"}, "ground_state": {"method": "r²SCAN", "program": "our DFT code", "energy_above_hull_meV_per_atom": 20, "magnetic_order": "none"}, "notes_on_the_results": {"notes": ["The gradient at Ni1 and Ni2 is less sure than the known error says. In our repeats of gradients over 0.3 × 10²¹ V/m² that passed our other checks, our DFT code's and VASP's sizes differed by over a quarter at 17 of 48 sites of Ni and 12 of 44 of Ir, against 4% of all others.", "At Ni1, Ni2 and Ge, a coarser mesh of k-points may change the gradient by up to a quarter, or by 0.04 × 10²¹ V/m² where it is small."]}, "run_times": {"this_property": ["Our DFT code, r²SCAN single point with electric field gradients (8 atoms, 4,096 k-points): 19 s on 16 vCPUs (AMD EPYC).", "Our DFT code, r²SCAN single point with electric field gradients (8 atoms, 1,944 k-points): 36 s on 4 vCPUs (AMD EPYC).", "Together these used 7.5 vCPU-minutes."]}}